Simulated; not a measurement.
{"formula": "YIr3B", "space_group": "Pm-3m", "property": "Bader charges", "method": {"name": "r²SCAN, with Bader's analysis of the density", "program": "our DFT code", "known_error": "In our tests on over 100 crystals, our DFT code's and VASP's mean charges of an element differed by 0.01 e in the median, and by about 0.3 e at most, in perchlorates, where our DFT code's match a calculation with all the electrons."}, "notes": ["A Bader charge is not an oxidation state: in a salt it's usually smaller, and in an alloy it also counts how the atoms share the space.", "Our own script averages the atoms' charges, and gives any maximum of the density on a bond between two like atoms of a non-metal or metalloid to those atoms.", "Electrons between the atoms, as in an electride, count as an atom's unless the density has a maximum there.", "The values leave out spin–orbit coupling."], "values": {"mean_charges_e": {"Y": 1.82, "Ir": -0.61, "B": 0.02}, "mean_basin_volumes_Å3": {"Y": 12.6, "Ir": 18.6, "B": 5.8}}, "structure": {"cell": {"a": 4.199}, "sites": [["Y", "1a", 0, 0, 0], ["Ir", "3c", 0, 0.5, 0.5], ["B", "1b", 0.5, 0.5, 0.5]], "relaxed_in": "r²SCAN", "starting_structure": "a calculated one, made by putting other elements into a structure from the Materials Project or the Crystallography Open Database and relaxing it with the learned potential PET-OMat"}, "ground_state": {"method": "r²SCAN", "program": "our DFT code", "energy_above_hull_meV_per_atom": 39, "magnetic_order": "none"}, "run_times": {"this_property": ["Our DFT code, r²SCAN single point with Bader charges (5 atoms, 1,372 k-points): 15 s on 4 vCPUs (AMD EPYC)."]}}